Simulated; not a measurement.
{"formula": "Ag3AuSe2", "space_group": "I4_132", "property": "point defect", "of": {"defect": "Br on Se's site"}, "method": {"name": "r²SCAN supercell at one k-point, searched from several starting structures in PBEsol, corrected for its size, and set against HSE06's band edges", "program": "VASP 6.6.1, with our DFT code for the band edges and the permittivity, and pydefect 0.10.1 for the correction"}, "notes": ["Charges from +1 to −1 were calculated, in a supercell of 48 atoms whose images lie 10.0 Å apart. There, at one mean-value k-point, away from Γ, VASP relaxed eleven defect structures with PBEsol, and then, with r²SCAN, the best at each charge that the defect held. A relaxation stops, often at its first step in the second functional, once it is predicted to gain under 4 meV more in the first or 8 meV in the second, and that gain is counted. One that runs out of steps may have up to 50 meV left. The size correction (after Kumagai and Oba) uses a static permittivity of 21, from our DFT code's perturbation theory with r²SCAN. That functional gives this crystal a direct gap of only 0.43 eV, so the permittivity is a rough one, from a coarse k-mesh that avoids the points of high symmetry.", "Br₂ is taken as no richer than at 1000 K and 1 bar, and all else is at 0 K.", "Only the nearest neighbours are listed, so longer bonds may be left out.", "The remaining notes are on the crystal's structure and ground state.", "r²SCAN puts Cu's and Ag's filled d levels too high, so such a compound's gap is typically 0.6 to 1.1 eV too narrow, and can close."], "caution": "Some of these results are doubtful; see the notes after them.", "structure": {"cell": {"a": 10.036}, "sites": [["Ag", "24f", 0.3708, 0, 0.25], ["Au", "8a", 0.125, 0.125, 0.125], ["Se", "16e", 0.2675, 0.2675, 0.2675]], "relaxed_in": "r²SCAN", "starting_structure": "a measured one from the Crystallography Open Database"}, "values": {"host_band_gap_eV": 0.89, "stable_charges": [1, 0], "transition_levels": [{"charges": "+1/0", "above_valence_band_eV": 0.88, "below_conduction_band_eV": 0.01, "kind": "shallow donor"}], "formation_energy_with_fermi_level_at_valence_band_top_eV": {"+1": 0.46, "0": 1.34}, "formation_energy_with_fermi_level_in_mid_gap_eV": 0.91, "growth_for_these_energies": {"favours_the_defect": "most", "chemical_potentials_from_elements_at_0_K_eV": {"Br": -1.08, "Se": -0.33}, "in_equilibrium_with": ["Br₂ gas at 1000 K and 1 bar", "solid Ag₃Au from the Materials Project"]}}, "ground_state": {"method": "r²SCAN", "program": "our DFT code", "energy_above_hull_meV_per_atom": 0, "magnetic_order": "none"}, "notes_on_the_results": {"notes": ["Aligned by the mean electrostatic potential, HSE06's valence-band top lies 0.37 eV below r²SCAN's, and its conduction-band bottom 0.12 eV above r²SCAN's, whose gap is 0.40 eV with the supercell's settings. These values leave out spin–orbit coupling, which widens the ground state's gap by 0.02 eV. Unless it is said below, a deep level stays put while those edges move, so its depth changes by that edge's shift.", "The level (+1/0) is shallow: no deeper state of its electron was found by a search that began in PBEsol, and a hydrogen-like model with a calculated band mass of 0.2 free-electron masses binds it by under 0.01 eV.", "At a charge of +1, it has 1 Au at 2.56 Å and 6 Ag at 2.94 to 3.08 Å, where Se had 1 Au at 2.48 Å and 6 Ag at 2.76 to 2.88 Å.", "At a charge of −1 the extra electrons spread widely from each of the search's usual starting structures that settled in PBEsol, whose conduction band lies too low. So four distorted starting structures were relaxed again at a k-point where that band lies 0.91 eV higher. None gave a settled structure with those electrons localised in the gap. A DX centre isn't ruled out.", "With the Fermi level at the valence-band top, the formation energy is 3.10 eV at a charge of −1. By these runs that charge is never stable, and in a larger cell the defect may not keep it.", "The remaining notes are on the crystal's structure and ground state.", "The ground state's band edges weren't searched for again with spin–orbit coupling, so its gap with that may be too wide."], "on_the_method": {"known_error": "Twenty donors' levels were 0.15 eV from measured ones on average, but the seven deeper than 0.1 eV were 0.4 off and the worst 1.4; formation energies were 0.5 eV off for Schottky and Frenkel pairs, nearly all in halides, and a like calculation of neutral oxygen vacancies was 0.8 eV off."}}, "run_times": {"this_property": ["Our DFT code, HSE06 single point, 2 runs (24 atoms, 3×3×3 k-mesh): 1.7 min each on 16 vCPUs (AMD EPYC).", "Our DFT code, r²SCAN single point with band energies (24 atoms, 32 k-points, bands at 4 k-points): 22 s on 4 vCPUs (AMD EPYC).", "Our DFT code, r²SCAN DFPT permittivity and Born charges with their ground state (24 atoms, 3×3×3 k-mesh): 12 min on 16 vCPUs (AMD EPYC).", "Our DFT code, r²SCAN DFPT Γ-point phonons with their ground state (24 atoms, 3×3×3 k-mesh): 35 min on 16 vCPUs (AMD EPYC).", "pydefect, finite-size charge corrections, 10 runs: 2 to 4 s each on 4 vCPUs, summing to 24 s.", "Its runs, timed or not, include those on the perfect crystal, and any on an element, but not those behind its hull of competing phases."]}}